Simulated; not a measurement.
{"formula": "NiTeO4", "space_group": "Imma", "property": "one free layer's structure and bands, and the energy to peel it off the crystal", "method": {"name": "r²SCAN+U+rVV10 (U = 2.4 eV on Ni), with HSE06 for the gap that is marked so", "program": "dft", "known_error": "Layers with moments or a Hubbard U are all but untested against measurement, and in our tests of r²SCAN+rVV10 on others its exfoliation energies lay within the wide scatter of measurements for three crystals and 35% under the one measurement for a fourth, the gaps of 11 monolayers were on average a fifth narrower than tunnelling spectra give on a substrate (which itself narrows them), and the ionisation energies of three dichalcogenides were within 0.15 eV of the usual values on a substrate, so that with the narrow gaps their affinities came out 0.4 to 0.6 eV too large, while wide-gap BN's ionisation energy was 1.5 eV too small. Those tests were all without HSE06."}, "notes": ["The gap is called direct or indirect in the zone of the layer's magnetic cell.", "X lies along the layer's a, and Y along its b.", "The layer's gap and levels depend on the Hubbard U, and on the program: in our tests on three such layers, two programs' gaps differed by 0.03 to 0.5 eV.", "The layer's other figures leave out spin–orbit coupling.", "The free layer keeps the order of spins that it has within the crystal, and no other was tried.", "The shortest contact between the crystal's layers is O–O.", "The layer was relaxed with about 14 Å of vacuum between its images, keeping its symmetry, and wasn't tested for distortions or unstable vibrations. Its cell is converged to about 0.3% by its stress, with any steps made between relaxations in fixed cells.", "The space group and the ground state are the bulk crystal's, as are the sizes of the errors in the later notes, though their warnings about the method hold for the layer too.", "The remaining notes are on the crystal's structure and ground state.", "In our tests on oxides of divalent Mn or Ni, the gap in r²SCAN with a U was mostly too narrow, by up to 1.8 eV.", "r²SCAN+U+rVV10 can choose the wrong magnetic order, or give one to a crystal that really has none."], "caution": "Some of these results are doubtful; see the notes after them.", "structure": {"free_layer": {"layer_group_in_its_standard_setting": "pmma", "cell": {"a": 6.062, "b": 6.271, "gamma": 90.0}, "columns": ["element", "x", "y", "height_Å", "moment_within_its_sphere_μB"], "atoms": [["Ni", 0.0, 0.75, -1.538, 1.69], ["Ni", 0.5, 0.75, -1.538, -1.69], ["Ni", 0.0, 0.25, 1.538, 1.69], ["Ni", 0.5, 0.25, 1.538, -1.69], ["Te", 0.25, 0.25, -1.805, 0.0], ["Te", 0.75, 0.25, -1.805, 0.0], ["Te", 0.25, 0.75, 1.805, 0.0], ["Te", 0.75, 0.75, 1.805, 0.0], ["O", 0.0, 0.25, -3.04, -0.01], ["O", 0.5, 0.25, -3.04, 0.01], ["O", 0.25, 0.5491, -1.765, 0.0], ["O", 0.25, 0.9509, -1.765, 0.0], ["O", 0.75, 0.5491, -1.765, 0.0], ["O", 0.75, 0.9509, -1.765, 0.0], ["O", 0.0, 0.25, -0.485, 0.02], ["O", 0.5, 0.25, -0.485, -0.02], ["O", 0.0, 0.75, 0.485, 0.02], ["O", 0.5, 0.75, 0.485, -0.02], ["O", 0.25, 0.0491, 1.765, 0.0], ["O", 0.25, 0.4509, 1.765, 0.0], ["O", 0.75, 0.0491, 1.765, 0.0], ["O", 0.75, 0.4509, 1.765, 0.0], ["O", 0.0, 0.75, 3.04, -0.01], ["O", 0.5, 0.75, 3.04, 0.01]], "relaxed_in": "r²SCAN+U+rVV10 (U = 2.4 eV on Ni)"}, "bulk_crystal": {"cell": {"a": 3.039, "b": 6.268, "c": 16.761}, "sites": [["Ni", "4e", 0, 0.25, 0.0918], ["Te", "4e", 0, 0.25, 0.6075], ["O", "4e", 0, 0.25, 0.8195], ["O", "4e", 0, 0.25, 0.9713], ["O", "8h", 0, 0.0494, 0.3945]], "relaxed_in": "r²SCAN+U+rVV10 (U = 2.4 eV on Ni)", "starting_structure": "a calculated one from the Open Quantum Materials Database"}}, "values": {"exfoliation_energy_meV_per_Å2": 11.5, "exfoliation_energy_meV_per_atom": 18, "exfoliation_energy_from_a_better_stacking_meV_per_Å2": 55.7, "layer_band_gap_eV": 1.69, "layer_gap_is_direct": false, "layer_least_direct_gap_eV": 1.91, "layer_valence_top_at": "X", "layer_conduction_bottom_at": "Γ", "layer_band_gap_hse06_eV": 2.67, "layer_band_gap_with_spin_orbit_eV": 1.69, "layer_ionisation_energy_eV": 7.31, "layer_electron_affinity_eV": 5.62, "layer_magnetic_order": "antiferromagnetic", "layer_thickness_between_outermost_nuclei_Å": 6.08, "layer_strain_when_freed_percent": {"least": -0.3, "greatest": 0.1}, "layer_spacing_in_the_crystal_Å": 8.38, "shortest_contact_between_layers_Å": 2.78}, "ground_state": {"method": "r²SCAN+U+rVV10", "program": "dft", "energy_above_hull_meV_per_atom": 119, "magnetic_order": "antiferromagnetic"}, "notes_on_the_results": {"notes": ["By an estimate from runs of rigid layers, the crystal would gain 44.2 meV/Å² by sliding its layers to another stacking.", "Where the edges lie is less sure than the gap, since other valleys may come close.", "In HSE06, by the DFT code, at the same positions and without spin–orbit coupling, the layer's gap is 2.67 eV. The crystal's gap in HSE06 is 2.44 eV.", "In the DFT code's r²SCAN+U+rVV10, the layer's gap is 1.69 eV with spin–orbit coupling and 1.69 eV without. The run with the coupling was started with the spins along the layer's normal.", "The cell given is the layer's magnetic one, with 2 times the area of its chemical cell.", "The remaining notes are on the crystal's structure and ground state.", "The crystal lies 119 meV per atom above another structure of this formula, one from the Materials Project in space group P2_1/c."]}, "run_times": {"this_property": ["r²SCAN+U+rVV10 single point, 30 runs (24 atoms, spin-polarised): from 8 s to 31 s (both of those: 4×4×4 k-mesh) on 16 vCPUs, summing to 8.2 min.", "r²SCAN+U+rVV10 relaxation in a fixed cell, 4 runs (24 atoms, 16 k-points, spin-polarised, cell with vacuum): from 13 s (4 steps) to 29 s (5 steps) on 16 vCPUs (Intel Xeon), summing to 83 s.", "r²SCAN+U+rVV10 single point with band energies, 5 runs (24 atoms, spin-polarised, cell with vacuum): from 29 s (16 k-points, bands at 16 k-points) to 54 s (16 k-points, bands at 43 k-points) on 16 vCPUs (Intel Xeon), summing to 3.5 min.", "HSE06 single point with band energies (24 atoms, 12 k-points, bands at 2 k-points, spin-polarised, cell with vacuum): 66 s on 32 vCPUs (Intel Xeon).", "HSE06 single point with band energies (24 atoms, 30 k-points, bands at 3 k-points, spin-polarised): 61 s on 16 vCPUs (Intel Xeon).", "r²SCAN+U+rVV10+SOC single point with band energies (24 atoms, 12 k-points, bands at 13 k-points, cell with vacuum): 68 s on 16 vCPUs (Intel Xeon).", "Together these used 4.6 vCPU-hours."]}}